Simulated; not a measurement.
{"formula": "Sc2HfZrAs4", "space_group": "P2/m", "property": "relaxed structure and formation energy", "method": {"name": "r²SCAN", "program": "dft", "known_error": "On compounds other than oxides and halides in our tests, it missed measured formation enthalpies by 0.06 eV per atom and volumes by 1.6% on average. Its competing phases and elements may have used any of our builds. Put on one zero, their energies agreed within 0.13 meV per atom in nine of ten, but about one magnetic run in fifty ended in another state."}, "notes": ["A learned potential took the relaxation's first steps, and DFT finished it. No distortion of lower symmetry was looked for, except any that an order of spins or orbitals brings, so the crystal may be unstable against one.", "The values with spin–orbit coupling rest on a further run, with no atom moved. All the others leave it out.", "The hull is built from a list of measured and predicted phases of these elements, in the same method. Most of those were relaxed by a learned potential and then loosely by DFT, which in a few left the potential's cell as it was.", "In our tests the cohesive energies of 22 transition metals missed by 0.4 eV per atom on average, and a compound carries its elements' errors in proportion.", "The states at the Fermi level are averaged over about 0.1 eV.", "A label such as Sc1 counts that element's sites, in the structure's order.", "Our list of phases has no other structure of this formula, so none was compared."], "values": {"formation_energy_eV_per_atom": -1.414, "energy_above_hull_meV_per_atom": 17, "cohesive_energy_eV_per_atom": 5.36, "band_gap_eV": 0.0, "states_at_fermi_level_per_eV_per_atom": 0.42, "unenhanced_sommerfeld_coefficient_mJ_per_K2_per_mol_of_atoms": 1.0, "density_g_per_cm3": 6.78, "volume_Å3_per_atom": 20.17, "magnetic_order": "none", "formation_energy_with_spin_orbit_eV_per_atom": -1.414, "band_gap_with_spin_orbit_eV": 0.0, "states_at_fermi_level_with_spin_orbit_per_eV_per_atom": 0.42, "dimensions_of_bonding": 3, "is_polar": false, "nearest_neighbours_Å": {"Hf–As": 2.71, "Sc–As": 2.71, "Zr–As": 2.73}, "neighbours": {"Sc1": "6 As at 2.71 Å [ScAs₆ octahedron]", "Sc2": "6 As at 2.73 Å [ScAs₆ octahedron]", "Hf": "6 As (4 at 2.71 and 2 at 2.72 Å) [HfAs₆ octahedron]", "Zr": "6 As at 2.73 Å [ZrAs₆ octahedron]", "As1": "3 Sc (1 at 2.71 and 2 at 2.73 Å), 2 Hf at 2.71 Å and 1 Zr at 2.73 Å", "As2": "3 Sc (2 at 2.71 and 1 at 2.73 Å), 1 Hf at 2.72 Å and 2 Zr at 2.73 Å"}, "shortest_distances_of_other_pairs_Å": {"Sc–Sc": 3.84, "Hf–Hf": 3.84, "Zr–Zr": 3.84, "Hf–Zr": 3.84, "Sc–Hf": 3.86, "Sc–Zr": 3.86}, "lowest_mixture_of_other_formulas": [{"formula": "Sc3HfAs4", "space_group": "Cmmm", "share_of_atoms": 0.667, "formation_energy_eV_per_atom": -1.502, "structure_is_from": "Alexandria"}, {"formula": "HfZr3As4", "space_group": "P3m1", "share_of_atoms": 0.333, "formation_energy_eV_per_atom": -1.288, "structure_is_from": "OQMD"}], "energy_above_that_mixture_meV_per_atom": 17}, "structure": {"cell": {"a": 6.655, "b": 3.842, "c": 6.69, "beta": 109.39}, "sites": [["Sc", "1a", 0, 0, 0], ["Sc", "1e", 0.5, 0.5, 0], ["Hf", "1f", 0, 0.5, 0.5], ["Zr", "1g", 0.5, 0, 0.5], ["As", "2m", 0.2477, 0, 0.7495], ["As", "2n", 0.2476, 0.5, 0.249]], "relaxed_in": "r²SCAN", "before_relaxation": {"source": "a calculated one from the Alexandria database", "space_group": "P2/m", "cell": {"a": 6.67, "b": 3.842, "c": 6.729, "beta": 109.32}, "sites": [["Sc", "1a", 0, 0, 0], ["Sc", "1e", 0.5, 0.5, 0], ["Hf", "1f", 0, 0.5, 0.5], ["Zr", "1g", 0.5, 0, 0.5], ["As", "2m", 0.2479, 0, 0.7503], ["As", "2n", 0.2471, 0.5, 0.2481]]}}, "notes_on_the_results": {"notes": ["Through its 6 As, Sc1 shares edges with 6 Sc, 4 Hf and 2 Zr, and corners with 6 Zr. Through its 6 As, Sc2 shares edges with 6 Sc, 2 Hf and 4 Zr, and corners with 6 Hf. Through its 6 As, Hf shares edges with 6 Sc, 2 Hf and 4 Zr, and corners with 6 Sc. Through its 6 As, Zr shares edges with 6 Sc, 4 Hf and 2 Zr, and corners with 6 Sc.", "The formation energy is relative to hcp Sc (ferromagnetic in r²SCAN, unlike the real metal; the moments lower that metal by about 40 meV per Sc atom), hcp Hf, ω-Zr (lower in r²SCAN than its usual form) and black As (not its usual form).", "No lower state came from starting with parallel or opposed spins."]}, "run_times": {"relaxation_and_ground_state": ["The learned potential PET-MAD, first guess at the structure, which DFT may not use (8 atoms): 11 s on 4 vCPUs (AMD EPYC).", "r²SCAN single point, 9 runs (8 atoms): from 13 s (224 k-points, light settings) to 25 s (224 k-points, spin-polarised, light settings) on 4 vCPUs (AMD EPYC), summing to 2.5 min.", "r²SCAN single point, 5 runs: from 10 s (8 atoms, 560 k-points) to 19 s (16 atoms, 120 k-points, spin-polarised, light settings) on 16 vCPUs (AMD EPYC), summing to 80 s.", "r²SCAN relaxation, 2 runs (8 atoms, 4 steps): 10 s (240 k-points) and 21 s (560 k-points) on 16 vCPUs (AMD EPYC).", "r²SCAN single point with band energies (8 atoms, 250 k-points, bands at 384 k-points): 14 s on 16 vCPUs (AMD EPYC).", "r²SCAN single point with density of states (8 atoms, 128 k-points, 1,024-point k-mesh for the density of states): 7 s on 16 vCPUs (AMD EPYC).", "r²SCAN+SOC single point with density of states (8 atoms, 128 k-points, 1,024-point k-mesh for the density of states): 36 s on 16 vCPUs (AMD EPYC).", "Together these used 55 vCPU-minutes."]}}